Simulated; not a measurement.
{"formula": "BaSr2S3", "space_group": "P-3m1", "property": "band gap under pressure", "method": {"name": "r²SCAN+rVV10, from cells of slightly less and more volume with the shape and atoms relaxed, at 0 K", "program": "dft", "known_error": "In our tests of r²SCAN on nine mostly stiff crystals without moments, the gap's dE/d ln V was on average 1.0 eV from the measured one and its dE/dP 7 meV per GPa, though a soft crystal's error per GPa can be many times that."}, "notes": ["The remaining notes are on the crystal's structure and ground state.", "The gap in r²SCAN+rVV10 is typically 20 to 30% too narrow, by our tests."], "values": {"gap_slope_with_pressure_meV_per_GPa": -36.3, "gap_slope_with_log_volume_eV": 1.87, "least_direct_gap_slope_with_log_volume_eV": 2.04, "hydrostatic_bulk_modulus_GPa": 51.4}, "structure": {"cell": {"a": 4.338, "c": 10.658}, "sites": [["Ba", "1a", 0, 0, 0], ["Sr", "2d", "1/3", "2/3", 0.3396], ["S", "1b", 0, 0, 0.5], ["S", "2d", "1/3", "2/3", 0.8206]], "relaxed_in": "r²SCAN+rVV10", "starting_structure": "a calculated one from the Open Quantum Materials Database"}, "ground_state": {"method": "r²SCAN+rVV10", "program": "dft", "energy_above_hull_meV_per_atom": 12, "band_gap_eV": 2.63, "magnetic_order": "none"}, "notes_on_the_results": {"notes": ["With 2% less and more volume (steps of 0.02 in ln V), and the shape and atoms relaxed, the pressure changes by +1.07 and −0.98 GPa, which is a bulk modulus of 51.4 GPa. Each 1% of volume changes a by 0.34% and c by 0.31%.", "The r²SCAN+rVV10 gap changes by −38 meV when squeezed and by +37 meV when stretched, so dE/d ln V is 1.87 eV and dE/dP is −36.3 meV per GPa.", "The least direct gap changes by −42 meV when squeezed and by +40 meV when stretched, so its dE/d ln V is 2.04 eV and its dE/dP is −39.7 meV per GPa."]}, "run_times": {"this_property": ["r²SCAN+rVV10 relaxation in a fixed cell, 5 runs (6 atoms, 243 k-points): from 5 s (2 steps) to 9 s (3 steps) on 16 vCPUs (AMD EPYC), summing to 33 s.", "r²SCAN+rVV10 single point with band energies, 3 runs (6 atoms, 81 k-points, bands at 34 k-points): 9 to 10 s each on 4 vCPUs (AMD EPYC), summing to 29 s.", "Together these used 11 vCPU-minutes."]}}